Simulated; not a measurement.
{"formula": "CuNiF2", "space_group": "R-3m", "property": "magnetocrystalline anisotropy and orbital moments", "method": {"name": "r²SCAN with spin–orbit coupling, by second variation with a local stand-in for r²SCAN's exchange–correlation kernel in the spins' response", "program": "dft", "known_error": "On 20 ferromagnetic metals in our tests, given their measured structures and orders, it had the measured easy direction for 15 and the anisotropy constant within a factor of two for 10, but another order can reverse its sign."}, "notes": ["These values belong to the calculated collinear order, which may well not be the real one, and another order would have others.", "The finest k-mesh has 6,272 points, with 44 empty bands and a smearing of 0.1 eV.", "The remaining notes are on the crystal's structure and ground state.", "r²SCAN+U+rVV10 can choose the wrong magnetic order, or give one to a crystal that really has none."], "caution": "The crystal's structure or ground state is in some doubt; see the notes after the results.", "structure": {"cell": {"a": 2.858, "c": 23.478}, "sites": [["Cu", "3a", 0, 0, 0], ["Ni", "3b", 0, 0, 0.5], ["F", "6c", 0, 0, 0.1203]], "relaxed_in": "r²SCAN+U+rVV10 (U = 2.4 eV on Ni)", "starting_structure": "a calculated one from the Alexandria database"}, "values": {"anisotropy_constant_MJ_per_m3": null}, "ground_state": {"method": "r²SCAN+U+rVV10", "program": "dft", "energy_above_hull_meV_per_atom": 529, "magnetic_order": "ferromagnetic", "kind_of_order_is_decided_in_this_method": false}, "notes_on_the_results": {"notes": ["None of the figures below is given as a value, since it is an oxide or a halide that comes out as a metal, which is often false and then spoils the anisotropy.", "Spin–orbit coupling is added to the collinear state by second variation. In r²SCAN the spin moments within atomic spheres are Ni 1.66, F 0.12 μB. This calculation leaves out the U, so its moments and gap differ from the ground state's. The net spin moment gives μ₀M = 0.41 T.", "The spins come out lying in the plane at right angles to c. Along c they cost 0.040 meV per magnetic atom more, so K = −0.117 MJ/m³.", "Orbital moments within atomic spheres, in second variation, with the spins along c and then along a, and positive where parallel to the atom's spin: Ni 0.078 and 0.080 μB.", "The remaining notes are on the crystal's structure and ground state.", "The magnetic order is undecided, since the lowest states are too close to rank with confidence.", "The crystal comes out as a metal with its U, which suits insulators: a U favours moments, and an order of charges or orbitals that would open a gap can be missed."]}, "run_times": {"this_property": ["r²SCAN single point with force-theorem magnetic anisotropy (4 atoms, 784 k-points, spin-polarised): 37 s on 4 vCPUs (AMD EPYC).", "r²SCAN single point with force-theorem magnetic anisotropy (4 atoms, 784 k-points, 6,272-point k-mesh for the non-self-consistent bands, spin-polarised): 35 s on 16 vCPUs (AMD EPYC).", "pymatgen, Ewald sums of magnetic dipoles: 1 s on 4 vCPUs (AMD EPYC).", "Together these used 12 vCPU-minutes."]}}